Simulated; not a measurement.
{"formula": "Ni4RhAl5", "space_group": "P4/mmm", "property": "relaxed structure and formation energy", "method": {"name": "r²SCAN", "program": "dft", "known_error": "On alloys and other crystals with few anions or none in our tests, it missed measured formation enthalpies by 0.05 eV per atom and volumes by 1.5% on average. Its competing phases and elements may have used any of our builds. Put on one zero, their energies agreed within 0.13 meV per atom in nine of ten, but about one magnetic run in fifty ended in another state."}, "notes": ["A learned potential took the relaxation's first steps, and DFT finished it. No distortion of lower symmetry was looked for, except any that an order of spins or orbitals brings, so the crystal may be unstable against one.", "The hull is built from a list of measured and predicted phases of these elements, in the same method. Most of those were relaxed by a learned potential and then loosely by DFT, which in a few left the potential's cell as it was.", "In our tests the cohesive energies of 22 transition metals missed by 0.4 eV per atom on average, and a compound carries its elements' errors in proportion.", "The states at the Fermi level are averaged over about 0.1 eV.", "A label such as Ni1 counts that element's sites, in the structure's order.", "The formation energy is relative to ferromagnetic fcc Ni, fcc Rh and fcc Al.", "Our list of phases has no other structure of this formula, so none was compared."], "structure": {"cell": {"a": 2.892, "c": 14.414}, "sites": [["Ni", "2g", 0, 0, 0.2052], ["Ni", "2g", 0, 0, 0.4016], ["Rh", "1a", 0, 0, 0], ["Al", "1d", 0.5, 0.5, 0.5], ["Al", "2h", 0.5, 0.5, 0.1073], ["Al", "2h", 0.5, 0.5, 0.3037]], "relaxed_in": "r²SCAN", "before_relaxation": {"source": "a calculated one from the Alexandria database", "space_group": "P4/mmm", "cell": {"a": 2.922, "c": 14.538}, "sites": [["Ni", "2g", 0, 0, 0.2054], ["Ni", "2g", 0, 0, 0.4019], ["Rh", "1a", 0, 0, 0], ["Al", "1d", 0.5, 0.5, 0.5], ["Al", "2h", 0.5, 0.5, 0.1077], ["Al", "2h", 0.5, 0.5, 0.304]]}}, "values": {"formation_energy_eV_per_atom": -0.764, "energy_above_hull_meV_per_atom": 11, "cohesive_energy_eV_per_atom": 4.96, "band_gap_eV": 0.0, "states_at_fermi_level_per_eV_per_atom": 0.37, "unenhanced_sommerfeld_coefficient_mJ_per_K2_per_mol_of_atoms": 0.88, "density_g_per_cm3": 6.51, "volume_Å3_per_atom": 12.06, "magnetic_order": "none", "dimensions_of_bonding": 3, "is_polar": false, "nearest_neighbours_Å": {"Ni–Al": 2.48, "Rh–Al": 2.56}, "neighbours": {"Ni1": "8 Al (4 at 2.48 and 4 at 2.49 Å), 5 Ni (1 at 2.83 and 4 at 2.89 Å) and 1 Rh at 2.96 Å", "Ni2": "8 Al at 2.49 Å and 6 Ni (1 at 2.83, 1 at 2.84 and 4 at 2.89 Å)", "Rh": "8 Al at 2.56 Å, 4 Rh at 2.89 Å and 2 Ni at 2.96 Å", "Al1": "8 Ni at 2.49 Å and 6 Al (2 at 2.83 and 4 at 2.89 Å)", "Al2": "4 Ni at 2.48 Å, 4 Rh at 2.56 Å and 5 Al (1 at 2.83 and 4 at 2.89 Å)", "Al3": "8 Ni at 2.49 Å and 6 Al (2 at 2.83 and 4 at 2.89 Å)"}, "lowest_mixture_of_other_formulas": [{"formula": "NiAl", "space_group": "Pm-3m", "share_of_atoms": 0.8, "formation_energy_eV_per_atom": -0.676, "structure_is_from": "the Materials Project"}, {"formula": "RhAl", "space_group": "Pm-3m", "share_of_atoms": 0.2, "formation_energy_eV_per_atom": -1.167, "structure_is_from": "the Materials Project"}], "energy_above_that_mixture_meV_per_atom": 11}, "notes_on_the_results": {"notes": ["The relaxed crystal is itself among the listed phases, one from Alexandria.", "No lower state came from starting with parallel or opposed spins."]}, "run_times": {"relaxation_and_ground_state": ["The learned potential PET-OMat, first guess at the structure, which DFT may not use (10 atoms): 13 s on 4 vCPUs (AMD EPYC).", "r²SCAN single point, 11 runs: from 7 s (10 atoms, 288 k-points, light settings) to 22 s (20 atoms, 144 k-points, spin-polarised, light settings) on 4 vCPUs (AMD EPYC), summing to 2.6 min.", "r²SCAN relaxation (10 atoms, 324 k-points, 5 steps): 16 s on 4 vCPUs (AMD EPYC).", "r²SCAN single point with band energies (10 atoms, 392 k-points, bands at 198 k-points): 8 s on 16 vCPUs (AMD EPYC).", "Together these used 15 vCPU-minutes."]}}